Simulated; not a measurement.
{"formula": "AgIn2PSe2", "space_group": "I-4m2", "property": "point defect", "of": {"defect": "N on Se's site"}, "method": {"name": "HSE06 supercell at one k-point, with the atoms held where r²SCAN+rVV10 left them after a search in PBEsol, and corrected for its size", "program": "VASP 6.6.1, with our DFT code for the band gap and the permittivities, and pydefect 0.10.1 for the correction", "known_error": "Only two deep acceptors' levels were checked, which were 0.06 and 0.13 eV deeper than measured; it binds localised holes less deeply than our study in r²SCAN, by up to 2 eV in the widest gaps."}, "notes": ["Only the nearest neighbours are listed, so longer bonds may be left out.", "The remaining notes are on the crystal's structure and ground state.", "r²SCAN+rVV10 puts Cu's and Ag's filled d levels too high, so such a compound's gap is typically 0.6 to 1.1 eV too narrow, and can close."], "caution": "Some of these results are doubtful; see the notes after them.", "structure": {"cell": {"a": 4.18, "c": 18.456}, "sites": [["Ag", "2a", 0, 0, 0], ["In", "4e", 0, 0, 0.3289], ["P", "2c", 0, 0.5, 0.25], ["Se", "4f", 0, 0.5, 0.5865]], "relaxed_in": "r²SCAN+rVV10", "starting_structure": "a calculated one, made by putting other elements into a structure from the Materials Project or the Crystallography Open Database and relaxing it with the learned potential PET-OMat"}, "values": {"host_band_gap_eV": 0.86, "stable_charges": [0, -1], "further_charges_may_be_stable": true, "transition_levels": [{"charges": "0/-1", "above_valence_band_eV": 0.39, "below_conduction_band_eV": 0.46}]}, "ground_state": {"method": "r²SCAN+rVV10", "program": "our DFT code", "energy_above_hull_meV_per_atom": 16, "magnetic_order": "none"}, "notes_on_the_results": {"notes": ["Charges from +1 to −1 were calculated, in a supercell of 54 atoms whose images lie 12.5 Å apart. There, at one mean-value k-point, away from Γ, VASP relaxed ten defect structures with PBEsol, and then, with r²SCAN+rVV10, the best at each charge that the defect held. A relaxation stops, often at its first step in the second functional, once it is predicted to gain under 4 meV more in the first or 8 meV in the second, and that gain is counted. One that runs out of steps may have up to 50 meV left. The size correction (after Kumagai and Oba) uses a static permittivity of 10.1 to 11.3 by axis, from our DFT code's perturbation theory with r²SCAN. That functional gives this crystal a direct gap of only 0.37 eV, so the permittivity is a rough one, from a coarse k-mesh that avoids the points of high symmetry.", "VASP then ran HSE06 on three of the defect's structures and on the perfect cell, with the atoms held. Those are the states that were stable in r²SCAN or might become so, and the hybrid hasn't tested any other charge. The valence-band top is the perfect cell's highest level, moved by r²SCAN's step from its k-point to the true top, and the gap of 0.9 eV is HSE06's by our DFT code.", "As the Fermi level rises through the gap, the defect's charge goes from 0 to −1. (0/−1) lies 0.39 eV above the valence-band top and 0.46 eV below the conduction-band bottom. No positive state was found to be stable in the gap (but no starting structure put a second hole into the first one's distortion).", "Counting from the valence-band top, the study from r²SCAN+rVV10's energies, in the same gap, has (0/−1) at 0.50 eV. That study's energy at a charge of 0 isn't plain r²SCAN's, whose self-interaction tends to spread a carrier. The trapped hole's energy is taken from its orbital, as calculated in the same structure without that carrier.", "At a charge of −1, it has 2 In at 2.11 Å and 2 Ag at 2.19 to 2.23 Å, where Se had 2 In at 2.61 Å and 2 Ag at 2.63 Å, and lies 0.3 Å off the site. At a charge of 0, with one unpaired electron and 46% of the atoms' spin on one N, it has 2 Ag at 2.15 to 2.21 Å and 2 In at 2.16 Å, where Se had 2 In at 2.61 Å and 2 Ag at 2.63 Å, and lies 0.4 Å off the site, and 2 Ag atoms have moved 0.7 to 0.8 Å towards the defect's site.", "With self-interaction taken out, the study in r²SCAN traps a hole 0.50 eV from the valence-band top, at a charge of 0. Methods can differ by half an eV or more on such a carrier, even on one structure."]}, "run_times": {"this_property": ["Our DFT code, r²SCAN single point, 2 runs (6 atoms): 8 s (64 k-points) and 12 s (243 k-points) on 4 vCPUs (AMD EPYC).", "Our DFT code, r²SCAN single point with band energies, 4 runs (6 atoms): from 8 s (147 k-points, bands at 4 k-points) to 20 s (144 k-points, bands at 92 k-points) on 4 vCPUs (AMD EPYC), summing to 49 s.", "Our DFT code, HSE06 single point, 2 runs (6 atoms, 147 k-points): 35 to 42 s each on 16 vCPUs (AMD EPYC).", "Our DFT code, r²SCAN DFPT permittivity and Born charges with their ground state (6 atoms, 64 k-points): 3.1 min on 4 vCPUs (AMD EPYC).", "Our DFT code, r²SCAN DFPT Γ-point phonons with their ground state (6 atoms, 64 k-points): 12 min on 4 vCPUs (AMD EPYC).", "pydefect, finite-size charge corrections, 16 runs: 2 to 3 s each on 4 vCPUs, summing to 35 s.", "Its runs, timed or not, include those on the perfect crystal, and the semilocal search for the defect's structures."]}}